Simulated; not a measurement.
{"title": "Ligand's swap with surface hydrogen, on Si(100)-(2×1), with one H on each dimer atom: ZrCp(NMe₂)₃ swaps NMe₂ for the hydrogen of Si–H", "sort": "ligand's swap with surface hydrogen", "process": "Steps of this sort occur in area-selective deposition. These molecules and this surface are one of many combinations that were calculated for comparison, and need not be a working process.", "equation": "Si–H* + ZrCp(NMe₂)₃ → Si–NMe₂* + ZrH(C₅H₅)(NMe₂)₂", "notation": "A star marks what is bound to the surface. Cp is cyclopentadienyl and NMe₂ is dimethylamido.", "surface": "Si(100)-(2×1), with one H on each dimer atom", "molecules": ["ZrCp(NMe₂)₃, (cyclopentadienyl)tris(dimethylamido)zirconium"], "series": [{"series": "on several surfaces: ZrCp(NMe₂)₃ swaps NMe₂ for the hydrogen of X–H", "what_changes": "the surface", "here": "Si(100)-(2×1), with one H on each dimer atom"}, {"series": "on Si(100)-(2×1), with one H on each dimer atom: M(C₅H₅)(NMe₂)₃ swaps NMe₂ for the hydrogen of Si–H", "what_changes": "the central atom M", "here": "Zr"}, {"series": "on Si(100)-(2×1), with one H on each dimer atom: a precursor of Zr swaps NMe₂ for the hydrogen of Si–H", "what_changes": "the rest of the precursor", "here": "ZrCp(NMe₂)₃"}], "method": {"slab": "The slab was cut from the bulk crystal, with 7 atomic layers and an H-capped back. The lowest 2 layers and their H are held. The cell has r²SCAN+rVV10's own lattice constants. This is the flat monohydride, whereas a wafer that was last cleaned in HF is rougher and richer in H. For this record DFT relaxed all but the 32 held atoms of the slab's 80 (Si₅₆H₂₄), in a periodic cell of 10.87 by 10.87 Å at 90° (1.18 nm²) that is 30 Å high. Any DFT that went into making the slab beforehand, as for its lattice constants, was done in our DFT code, another plane-wave PAW code.", "dft": "Plane-wave PAW DFT in VASP 6.6.1, with a cutoff of 500 eV, a 2×2 mesh of k-points shifted from Γ by 0.5 and 0.5 of a step, Gaussian smearing of 0.01 eV and a dipole correction. Each gas is one molecule in a box, at the same cutoff. The PAW datasets are VASP's C_GW_new, H_GW, N_GW_new, Si and Zr_sv_GW, whose projectors are applied in real space on slabs. Structures were converged on r²SCAN+rVV10's own forces, to 0.03 eV/Å unless a doubt says otherwise, by our optimiser, in which a learned potential only chooses the next point. Each energy is then a single point from a fresh start, with its total moment held at a whole number. Where a closed shell on a slab had orbitals that polarise easily, or a narrow gap, a start with opposed moments was tried too, and a triplet if that won, if the gap was narrow or, in r²SCAN+rVV10, if one atom had filled and empty levels close together. A molecule with a small gap was tried at other total moments. Other methods began from r²SCAN+rVV10's moments, and on a slab kept an open shell's total. The lowest state is given, and that search can miss a lower one. The values in HSE06-D3(BJ), rev-vdW-DF2 and RPBE are such single points on r²SCAN+rVV10's structures, and not those methods' own minima or saddles. RPBE has no dispersion term, so can put a state that dispersion binds, as it does a large adsorbed molecule, far too high. Short launches in RPBE start each run, seed its spins, and print the charges of r²SCAN+rVV10's orbitals, which they then hold still. Their energies and forces, of which VASP can warn, aren't used.", "search": "Paths were searched with the potential PET-MAD (PET-MAD-S 1.6, learned from r²SCAN without spin), with D3(BJ) added. From 2 choices of reacting atoms it relaxed 263 poses with the bonds half made, tried to climb from 33 of them to saddles, and drove the bonds from 52 other starts, and found 14 paths, repeats included. A second learned potential made 105 further searches for saddles and relaxed 200 poses of the adsorbed gas. 6 of the lowest paths were then tried in DFT. A path, or another reaction altogether, may exist."}, "known_errors": ["This sort of step hasn't been checked against measurements. Where 17 of our saddles' energies from the gas were set against experiments, mostly for small molecules on silicon and metals, r²SCAN+rVV10 was off by 0.38 eV on average (70% of their mean size), and too low in 16. On the same structures the error was 0.30 eV (55%) in rev-vdW-DF2, 0.28 eV (51%) in RPBE. These checks, and any counts of repeated searches, are from calculations in our DFT code, another code. On our DFT code's structures for 81 cases, VASP's barriers and energies differed from that code's by a mean 0.016 eV in r²SCAN+rVV10 (1.4% of their mean size), by 0.009 eV or less in HSE06-D3(BJ) and RPBE (under 1%), and by 0.031 eV in rev-vdW-DF2 (3%). In the 38 quickest of 64 cases that were repeated whole, r²SCAN+rVV10's values differed by a median 0.013 eV (1%). But three of those searches ended with another path or site, and had values up to fourfold, or 1.5 eV, apart.", "In 97 random steps of this kind, searched with one potential, a second search with twice the tries found a path more than 0.1 eV lower, or one with no barrier, in 16, where barriers averaged 0.9 eV. Three slower ones hadn't ended, and neither search can find a mechanism that wasn't among its routes.", "In our DFT code, a finer k-mesh moved barriers and reaction energies by under 0.01 eV on average (under 1%), and by 0.17 eV at most.", "Energies are electronic ones, extrapolated to no smearing, with no zero-point, thermal or entropy terms and no spin–orbit coupling. They hold for this slab and coverage, and the slab's size wasn't varied for this case."], "reacting_bonds": {"where_the_product's_search_began": "at a SiH bonded to three Si", "bonds_to_form": ["Si55–N93", "Zr81–H79"], "bonds_to_break": ["Si55–H79"], "bonds_free_to_break_or_stay": ["Zr81–N93"]}, "outcome": "No path for this step was found, so the barrier is unknown. One search ended thus: “The search hadn't ended after 506 DFT calculations.” The product is the lowest that a separate search with the potential found, relaxed by DFT.", "values": [{"quantity": "barrier", "definition": "No path was found.", "eV": null}, {"quantity": "adsorption energy", "definition": "The energy of the adsorbed complex less that of the reactants apart. It's negative where the gas binds, before it reacts. Only places near the reacting sites were searched.", "eV": {"r²SCAN+rVV10": -0.7, "HSE06-D3(BJ)": -0.82, "rev-vdW-DF2": -0.7, "RPBE": 0.5}, "agreement": "The slab's 3 methods with dispersion agree on the sign, and span 0.12 eV, or 17% of r²SCAN+rVV10's value. RPBE, without dispersion, has the opposite sign to r²SCAN+rVV10."}, {"quantity": "reaction energy", "definition": "The energy of the products apart less that of the reactants apart. It's negative where the step releases energy.", "eV": {"r²SCAN+rVV10": 0.34, "HSE06-D3(BJ)": 0.26, "rev-vdW-DF2": 0.32, "RPBE": 0.58}, "agreement": "The slab's 3 methods with dispersion agree on the sign, and span 0.08 eV, or 24% of r²SCAN+rVV10's value. RPBE, without dispersion, has the same sign as r²SCAN+rVV10."}], "notes": ["HSE06-D3(BJ)'s exact exchange is on VASP's coarser grid (PRECFOCK = Fast). "], "states": {"about": "All of these are r²SCAN+rVV10's, unless a key names another method. An atom's number is its place in the cell, and a bonded neighbour is any atom within about 1.3 times the sum of the covalent radii, which at a saddle can be a mere contact. Energies count from the surface before the step, with any arriving gas far away. Stiff vibrations are the harmonic ones above 1300 cm⁻¹, of the atoms around the reacting bonds alone. A slab's gap and edges are those of the whole thin slab at its k-points, surface states and underside included, so they aren't the material's own. Those points omit Γ, so they can overstate even the slab's gap, and serve only to compare states. Where a molecule has no bound empty level, its LUMO is a state of its box. The dipole is the whole cell's, and is positive where its positive end is on top. Bader's charges are left out where their basins were doubtful, and on a slab with covalent bonds between like atoms, where their signs can mislead. Hirshfeld's are on another scale, and are usually several times smaller. ", "in_order": [{"state": "the surface before the step", "is": "a minimum", "lengths_Å": {"Si55–H79": 1.49}, "stiff_vibrations_per_cm": [2152, 2159], "bonded_neighbours_Å": {"Si55": "H79 1.49, Si47 2.35, Si42 2.36, Si54 2.41", "H79": "Si55 1.49"}, "hirshfeld_charges_e": {"Si55": 0.07, "H79": -0.07}, "gap_eV": {"r²SCAN+rVV10": 1.69, "HSE06-D3(BJ)": 2.12}, "band_edges_from_the_vacuum_eV": {"r²SCAN+rVV10": {"highest_filled": -5.26, "lowest_empty": -3.56}, "HSE06-D3(BJ)": {"highest_filled": -5.5, "lowest_empty": -3.38}}, "dipole_e_Å": 0.04}, {"state": "the arriving gas", "is": "a molecule of ZrC₁₁H₂₃N₃", "lengths_Å": {"Zr81–N93": 2.06}, "bonded_neighbours_Å": {"Zr81": "N93 2.06, N111 2.06, N102 2.07, C85 2.54, C86 2.56, C84 2.57, C83 2.59, C82 2.59", "N93": "C94 1.44, C92 1.46, Zr81 2.06"}, "hirshfeld_charges_e": {"N93": -0.26}, "homo_lumo_gap_eV": {"r²SCAN+rVV10": 3.53, "HSE06-D3(BJ)": 4.4}}, {"state": "the adsorbed complex", "is": "a minimum off the path, the lowest that was found with the gas whole, which may lie at another site", "energy_eV": -0.7, "lengths_Å": {"Zr81–N93": 2.06, "N102–H79": 2.48, "H107–Si55": 2.99}, "bonded_neighbours_Å": {"Si55": "H79 1.49, Si42 2.35, Si47 2.36, Si54 2.41", "H79": "Si55 1.49", "Zr81": "N93 2.06, N102 2.07, N111 2.08, C85 2.54, C86 2.56, C84 2.57, C82 2.58, C83 2.59", "N93": "C94 1.44, C92 1.46, Zr81 2.06", "N102": "C103 1.44, C101 1.45, Zr81 2.07", "H107": "C103 1.11"}, "hirshfeld_charges_e": {"Si55": 0.07, "H79": -0.06, "N93": -0.26, "N102": -0.25, "H107": 0.01}, "gap_eV": {"r²SCAN+rVV10": 1.29, "HSE06-D3(BJ)": 2.0}, "dipole_e_Å": 0.17}, {"state": "the surface after the step", "is": "a minimum", "lengths_Å": {"Si55–N93": 1.73}, "bonded_neighbours_Å": {"Si55": "N93 1.73, Si47 2.36, Si42 2.38, Si54 2.41", "N93": "C92 1.45, C94 1.45, Si55 1.73"}, "hirshfeld_charges_e": {"Si55": 0.15, "N93": -0.18}, "gap_eV": {"r²SCAN+rVV10": 1.59, "HSE06-D3(BJ)": 2.05}, "band_edges_from_the_vacuum_eV": {"r²SCAN+rVV10": {"highest_filled": -4.89, "lowest_empty": -3.3}, "HSE06-D3(BJ)": {"highest_filled": -5.19, "lowest_empty": -3.14}}, "dipole_e_Å": 0.22}, {"state": "the leaving gas", "is": "a molecule of ZrC₉H₁₈N₂", "lengths_Å": {"Zr81–H79": 1.89}, "stiff_vibrations_per_cm": [1563], "bonded_neighbours_Å": {"H79": "Zr81 1.89", "Zr81": "H79 1.89, N111 2.03, N102 2.05, C86 2.51, C85 2.52, C82 2.53, C83 2.56, C84 2.57, C110 2.75"}, "hirshfeld_charges_e": {"H79": -0.27}, "homo_lumo_gap_eV": {"r²SCAN+rVV10": 3.88, "HSE06-D3(BJ)": 4.73}}]}, "structures": {"about": "Positions in Å of the reacting groups and the atoms that hold them, with the vacuum along +z. The slab is periodic in its plane, so two bonded atoms may be printed a cell apart. The minima and saddles are r²SCAN+rVV10's.", "the surface before the step": "Si42 6.87 9.44 13.72; Si47 9.59 12.15 13.72; Si54 10.36 8.66 14.94; Si55 8.66 10.36 14.94; H79 8.29 10.74 16.33", "the surface after the step": "Si42 6.89 9.45 13.74; Si47 9.59 12.14 13.72; Si54 10.39 8.64 14.93; Si55 8.70 10.36 14.99; C92 7.67 12.06 16.89; N93 8.41 10.83 16.63; C94 8.19 9.84 17.66; H95 7.96 12.47 17.86; H96 7.89 12.81 16.12; H97 6.58 11.89 16.90; H98 7.13 9.58 17.77; H99 8.55 10.22 18.63; H100 8.74 8.92 17.44"}, "run_times": ["search for the step's paths with the learned potential PET-MAD and D3(BJ) (118 atoms): 17,360 s on 16 vCPUs (AMD EPYC).", "first guesses at the step's saddles with the learned potential PET-MAD and D3(BJ) (118 atoms): 671 s on 16 vCPUs (AMD EPYC).", "searches for saddles and their ends with a learned potential, and not DFT, 2 runs (118 atoms): 17 to 521 s each on one shared H100.", "relaxations with a learned potential, and not DFT, 2 runs (88 to 118 atoms): 23 to 70 s each on one shared H100.", "checks of the proposed structures with the learned potential PET-MAD and D3(BJ), 2 runs (118 atoms): 37 to 217 s each on 8 vCPUs (AMD EPYC).", "r²SCAN+rVV10 relaxation in VASP, with the learned potential PET-MAD choosing the steps, 9 runs (80 to 118 atoms): 339 to 1,164 s each on 32 vCPUs (AMD EPYC, Intel Xeon).", "r²SCAN+rVV10 single point in VASP, after a rough start in RPBE, 9 runs (80 to 118 atoms): 201 to 1,312 s each on 32 vCPUs (AMD EPYC, Intel Xeon).", "r²SCAN+rVV10 relaxation of a molecule in VASP, with the learned potential PET-MAD choosing the steps, 2 runs (30 to 38 atoms): 914 to 7,371 s each on 8 vCPUs (AMD EPYC, Intel Xeon).", "r²SCAN+rVV10 single point of a molecule in VASP, after a rough start in RPBE, 2 runs (30 to 38 atoms): 682 to 774 s each on 8 vCPUs (AMD EPYC).", "r²SCAN+rVV10 search for saddles and their ends in VASP, with the learned potential PET-MAD choosing the steps (118 atoms): 86,414 s on 32 vCPUs (Intel Xeon).", "search for the lowest product with the learned potential PET-MAD and D3(BJ) (118 atoms): 460 s on 16 vCPUs (AMD EPYC).", "rev-vdW-DF2 single point of a molecule in VASP, after a rough start in RPBE, 2 runs (30 to 38 atoms): 1,311 to 1,872 s each on 8 vCPUs (AMD EPYC, Intel Xeon).", "RPBE single point of a molecule in VASP, after a rough start in RPBE, 2 runs (30 to 38 atoms): 268 to 665 s each on 8 vCPUs (AMD EPYC, Intel Xeon).", "HSE06-D3(BJ) single point of a molecule in VASP, after a rough start in RPBE, 2 runs (30 to 38 atoms): 119 to 279 s each on 8 vCPUs (AMD EPYC, Intel Xeon).", "rev-vdW-DF2 single point in VASP, after a rough start in RPBE, 3 runs (80 to 118 atoms): 260 to 465 s each on 16 vCPUs (AMD EPYC).", "RPBE single point in VASP, after a rough start in RPBE, 3 runs (80 to 118 atoms): 128 to 217 s each on 16 vCPUs (AMD EPYC, Intel Xeon).", "HSE06-D3(BJ) single point in VASP, after a rough start in RPBE, 3 runs (80 to 118 atoms): 997 to 1,820 s each on 32 vCPUs (AMD EPYC, Intel Xeon).", "r²SCAN+rVV10 force constants by finite differences in VASP, 3 runs (80 to 118 atoms): 3,316 to 15,881 s each on 32 vCPUs (AMD EPYC).", "r²SCAN+rVV10 force constants by finite differences in VASP, 2 runs (30 to 38 atoms): 1,555 to 6,520 s each on 8 vCPUs (AMD EPYC, Intel Xeon)."]}